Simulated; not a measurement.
{"subject": "Diffusion of H along the Σ13 (510)[001] symmetric tilt boundary of Al (fcc)", "series": ["Solutes and the host's own atoms diffusing along the Σ13 (510)[001] symmetric tilt boundary of Al (fcc), in which the moving element changes", "Diffusion of H along grain boundaries of Al (fcc), in which the boundary changes", "Diffusion of H along the Σ13 (510)[001] symmetric tilt boundary of metals, in which the host changes"], "method": "Plane-wave PAW r²SCAN, at a cutoff of 510 eV, with no spin–orbit coupling, zero-point energy, tunnelling or entropy. The periodic cell has 204 sites and one defect, 10.2 Å from its images. Its size is fixed, as are the atoms at its second boundary, 13.7 Å away. The perfect crystal's cell has 108 sites, and meshes that are about as dense. A learned potential proposed the defect's forms and the hops between them, some of several atoms at once, within about 4.5 Å of the boundary. An optimiser of ours then relaxed on r²SCAN's forces the forms that might be lowest, and the forms and saddles of the lowest routes, aiming at 0.03 eV/Å, on 3 k-points and with a Gaussian smearing of 0.25 eV. Those runs had no spin. Hops in which atoms pass from site to site in a ring round the cell were left out. Each relaxed hop was traced from end to end, in steps that move no atom by more than about 0.7 Å, so a short one may have no points but its ends and its top. No frequencies were calculated. Each energy is a single point on 18 k-points, with a search for lower electronic states, extrapolated from a smearing of 0.15 eV. There the program solves a few k-points and interpolates to the rest, and the search's trials take a coarser mesh. The other methods are such single points on r²SCAN's deciding structures, on 18 k-points, scaled to their own volume of Al: PBEsol (480 eV, lengths × 1.0048) and RPBE (480 eV, lengths × 1.0177). Lengths, charges and moments are r²SCAN's. A route is a chain of hops that carries H on without end, at least partly along the named direction, and its migration barrier is its highest point over that defect's lowest form. Each activation energy counts from the lowest state in its own cell, so where the boundary binds the mover it can have a higher one than the crystal and still carry more. An activation energy adds the cost of forming that defect from the lowest state of H in the same cell, with the host's atoms taken from or given to the perfect crystal. H was made to travel only as an interstitial.", "known_errors": "In random cases without a gap, a second search, twice as hard and on another potential, changed the easiest direction's value by 0.03 eV on average (2% of the mean value), and by over 0.1 eV in 4 of 32, and the other direction's by 0.02 eV on average (1% of the mean value), and by over 0.1 eV in 3 of 32. In tests, mostly of metals' grain boundaries, a new search in a cell of about twice the area changed the easiest direction's value by 0.15 eV on average (8% of the mean value), and by over 0.1 eV in 7 of 12, and the other direction's by 0.13 eV on average (6% of the mean value), and by over 0.1 eV in 3 of 11. One ordered boundary or interface at 0 K isn't a real one, which is more disordered and has many routes.", "lab_check": "This sort missed its lab check, of activation energies in metals. Differences between guests in one metal were off by 0.41 eV, or 148% of their measured size. Differences between metals' self-diffusion were off by 0.50 eV, or 54% of their measured size. Most guests' measurements are of the triple product, which includes segregation, and were compared with the route's top over the guest in the perfect crystal. The median of three of our higher-energy boundaries stood for a polycrystal. Each was taken in its easiest direction, though a real polycrystal needs the harder ones too.", "clean_boundary": {"method": "r²SCAN", "crystal": "fcc", "sigma": 13, "disorientation_deg": 22.62, "energy_J_m2": 0.67, "excess_volume_A": 0.38, "work_of_separation_J_m2": 1.64, "roomiest_hole_radius_A": 2.31, "roomiest_hole_radius_in_the_bulk_A": 2.0, "repeat_in_coincidence_cells": 1, "found_by": "A search of 1,780 trials on interatomic potentials, ranked by the learned PET-MAD, varied the grains' slide, the boundary's number of atoms and its repeat, at the crystal's composition. r²SCAN relaxed the lowest candidates, and this is the lowest of those that ended soundly, or the simplest that ties with it. Another form lies within 3% of its energy."}, "in_the_perfect_crystal": [{"defect": "H on a site", "searched": {"PET-MAD": {"starts": 5, "forms": 1}, "r²SCAN": {"forms": 1}}, "forms": [{"form": "A", "H": {"neighbours_A": {"Al": [1.84, 1.84, 1.84]}, "next_atom_beyond_those_A": 3.19, "Voronoi_volume_A3": 13.8, "from_the_nearest_Al_site_A": 1.54}, "over_the_lowest_form_eV": {"r²SCAN": 0.0}}], "lowest_form_over_the_lowest_state_of_H_here_eV": {"r²SCAN": 0.32, "PBEsol": 0.42, "RPBE": 0.3}}, {"defect": "H as an interstitial", "searched": {"PET-MAD": {"starts": 23, "forms": 2, "paths": 7}, "r²SCAN": {"forms": 2, "paths": 2, "further_tops_looked_at": 1}}, "forms": [{"form": "A", "H": {"neighbours_A": {"Al": [1.84, 1.85, 1.85, 1.85]}, "next_atom_beyond_those_A": 3.3, "Voronoi_volume_A3": 9.8}, "over_the_lowest_form_eV": {"r²SCAN": 0.0}}], "lowest_form_over_the_lowest_state_of_H_here_eV": {"r²SCAN": 0.0, "PBEsol": 0.0, "RPBE": 0.0}, "main_hops": [{"hop": 1, "between_forms": ["A", "A"], "atoms_that_move_A": [["H", 1.99]], "H_at_the_top": {"neighbours_A": {"Al": [1.78, 1.78, 1.78]}, "next_atom_beyond_those_A": 2.59, "Voronoi_volume_A3": 9.3}, "top_over_its_two_ends_eV": {"r²SCAN": [0.21, 0.21]}, "top_over_the_lowest_form_eV": {"r²SCAN": 0.21}}], "lowest_route_in_any_direction": {"hops_in_a_repeat": 2, "repeat_A": 2.83, "highest_hop": 1, "migration_barrier_eV": {"r²SCAN": 0.21, "PBEsol": 0.17, "RPBE": 0.18}}}], "at_the_boundary": [{"defect": "H on a site", "searched": {"PET-MAD": {"starts": 39, "forms": 23}, "r²SCAN": {"forms": 3}}, "forms": [{"form": "A", "H": {"height_A": 0.29, "neighbours_A": {"Al": [1.86, 1.95, 1.98, 2.3]}, "next_atom_beyond_those_A": 3.14, "Voronoi_volume_A3": 13.2, "from_the_nearest_Al_site_A": 1.53}, "over_the_lowest_form_eV": {"r²SCAN": 0.0}}, {"form": "B", "H": {"height_A": 0.18, "neighbours_A": {"Al": [1.71, 1.74]}, "next_atom_beyond_those_A": 3.09, "Voronoi_volume_A3": 16.0, "from_the_nearest_Al_site_A": 1.52}, "over_the_lowest_form_eV": {"r²SCAN": 0.15}}], "lowest_form_over_the_lowest_state_of_H_here_eV": {"r²SCAN": 0.24, "PBEsol": 0.15, "RPBE": 0.17}}, {"defect": "H as an interstitial", "searched": {"PET-MAD": {"starts": 115, "forms": 60, "paths": 489}, "r²SCAN": {"forms": 22, "paths": 18, "further_tops_looked_at": 66}}, "forms": [{"form": "A", "H": {"height_A": 0.23, "neighbours_A": {"Al": [1.78, 1.89, 1.89]}, "next_atom_beyond_those_A": 3.2, "Voronoi_volume_A3": 13.5}, "host_atoms_well_off_their_sites": 1, "over_the_lowest_form_eV": {"r²SCAN": 0.0}}, {"form": "B", "H": {"height_A": 0.22, "neighbours_A": {"Al": [1.78, 1.88, 1.89]}, "next_atom_beyond_those_A": 3.19, "Voronoi_volume_A3": 13.5}, "host_atoms_well_off_their_sites": 1, "over_the_lowest_form_eV": {"r²SCAN": 0.0}}, {"form": "C", "H": {"height_A": 0.1, "neighbours_A": {"Al": [1.77, 1.88, 1.89]}, "next_atom_beyond_those_A": 3.22, "Voronoi_volume_A3": 13.5}, "over_the_lowest_form_eV": {"r²SCAN": 0.01}}, {"form": "D", "H": {"height_A": 0.85, "neighbours_A": {"Al": [1.81, 1.81]}, "next_atom_beyond_those_A": 2.27, "Voronoi_volume_A3": 12.8}, "host_atoms_well_off_their_sites": 1, "over_the_lowest_form_eV": {"r²SCAN": 0.08}}, {"form": "E", "H": {"height_A": 0.54, "neighbours_A": {"Al": [1.81, 1.81]}, "next_atom_beyond_those_A": 2.26, "Voronoi_volume_A3": 12.7}, "over_the_lowest_form_eV": {"r²SCAN": 0.08}}, {"form": "F", "H": {"height_A": 1.0, "neighbours_A": {"Al": [1.86, 1.9, 2.18, 2.19]}, "next_atom_beyond_those_A": 2.98, "Voronoi_volume_A3": 12.4}, "host_atoms_well_off_their_sites": 1, "over_the_lowest_form_eV": {"r²SCAN": 0.08}}, {"form": "G", "H": {"height_A": 0.87, "neighbours_A": {"Al": [1.82, 1.82]}, "next_atom_beyond_those_A": 2.25, "Voronoi_volume_A3": 12.6}, "host_atoms_well_off_their_sites": 1, "over_the_lowest_form_eV": {"r²SCAN": 0.09}}, {"form": "H", "H": {"height_A": 0.14, "neighbours_A": {"Al": [1.86, 1.9, 1.9]}, "next_atom_beyond_those_A": 2.38, "Voronoi_volume_A3": 11.0}, "over_the_lowest_form_eV": {"r²SCAN": 0.28}}, {"form": "I", "H": {"height_A": 0.39, "neighbours_A": {"Al": [1.76, 1.85, 1.92]}, "next_atom_beyond_those_A": 2.56, "Voronoi_volume_A3": 11.2}, "over_the_lowest_form_eV": {"r²SCAN": 0.3}}, {"form": "J", "H": {"height_A": 0.83, "neighbours_A": {"Al": [1.87, 1.87, 1.91, 1.95]}, "next_atom_beyond_those_A": 3.13, "Voronoi_volume_A3": 10.5}, "over_the_lowest_form_eV": {"r²SCAN": 0.32}}, {"form": "K", "H": {"height_A": 0.87, "neighbours_A": {"Al": [1.81, 1.82, 1.86, 1.87]}, "next_atom_beyond_those_A": 3.04, "Voronoi_volume_A3": 9.6}, "over_the_lowest_form_eV": {"r²SCAN": 0.51}}], "lowest_form_over_the_lowest_state_of_H_here_eV": {"r²SCAN": 0.0, "PBEsol": 0.0, "RPBE": 0.0}, "main_hops": [{"hop": 1, "between_forms": ["A", "C"], "atoms_that_move_A": [["H", 1.82], ["Al", 1.15]], "H_at_the_top": {"height_A": 0.79, "neighbours_A": {"Al": [1.74, 2.09, 2.13]}, "next_atom_beyond_those_A": 2.63, "Voronoi_volume_A3": 13.5}, "top_over_its_two_ends_eV": {"r²SCAN": [0.11, 0.1]}, "top_over_the_lowest_form_eV": {"r²SCAN": 0.11}}, {"hop": 2, "between_forms": ["C", "C"], "atoms_that_move_A": [["H", 1.79]], "H_at_the_top": {"height_A": 0.55, "neighbours_A": {"Al": [1.74]}, "next_atom_beyond_those_A": 2.13, "Voronoi_volume_A3": 13.4}, "top_over_its_two_ends_eV": {"r²SCAN": [0.12, 0.12]}, "top_over_the_lowest_form_eV": {"r²SCAN": 0.12}}, {"hop": 3, "between_forms": ["A", "G"], "atoms_that_move_A": [["H", 2.02]], "H_at_the_top": {"height_A": 0.97, "neighbours_A": {"Al": [1.8, 2.05, 2.11, 2.32]}, "next_atom_beyond_those_A": 2.93, "Voronoi_volume_A3": 12.4}, "top_over_its_two_ends_eV": {"r²SCAN": [0.19, 0.1]}, "top_over_the_lowest_form_eV": {"r²SCAN": 0.19}}, {"hop": 4, "between_forms": ["G", "F"], "atoms_that_move_A": [["H", 2.12], ["Al", 0.97], ["Al", 0.92]], "H_at_the_top": {"height_A": 0.91, "neighbours_A": {"Al": [1.83, 1.93]}, "next_atom_beyond_those_A": 2.2, "Voronoi_volume_A3": 12.0}, "top_over_its_two_ends_eV": {"r²SCAN": [0.19, 0.2]}, "top_over_the_lowest_form_eV": {"r²SCAN": 0.28}}, {"hop": 5, "between_forms": ["I", "C"], "atoms_that_move_A": [["H", 1.86]], "H_at_the_top": {"height_A": 0.56, "neighbours_A": {"Al": [1.78, 1.83]}, "next_atom_beyond_those_A": 2.53, "Voronoi_volume_A3": 11.6}, "top_over_its_two_ends_eV": {"r²SCAN": [0.09, 0.38]}, "top_over_the_lowest_form_eV": {"r²SCAN": 0.39}}, {"hop": 6, "between_forms": ["J", "E"], "atoms_that_move_A": [["H", 2.31]], "H_at_the_top": {"height_A": 0.46, "neighbours_A": {"Al": [1.78, 1.84, 1.87]}, "next_atom_beyond_those_A": 2.75, "Voronoi_volume_A3": 11.0}, "top_over_its_two_ends_eV": {"r²SCAN": [0.08, 0.32]}, "top_over_the_lowest_form_eV": {"r²SCAN": 0.4}}, {"hop": 7, "between_forms": ["J", "K"], "atoms_that_move_A": [["H", 2.05]], "H_at_the_top": {"height_A": 1.28, "neighbours_A": {"Al": [1.79, 1.81, 1.85]}, "next_atom_beyond_those_A": 2.48, "Voronoi_volume_A3": 9.3}, "top_over_its_two_ends_eV": {"r²SCAN": [0.31, 0.12]}, "top_over_the_lowest_form_eV": {"r²SCAN": 0.63}}, {"hop": 8, "between_forms": ["H", "K"], "atoms_that_move_A": [["H", 2.11]], "H_at_the_top": {"height_A": 0.39, "neighbours_A": {"Al": [1.73, 1.78, 1.82]}, "next_atom_beyond_those_A": 2.5, "Voronoi_volume_A3": 9.6}, "top_over_its_two_ends_eV": {"r²SCAN": [0.46, 0.23]}, "top_over_the_lowest_form_eV": {"r²SCAN": 0.74}}], "lowest_route_along_[001]": {"hops_in_a_repeat": 7, "repeat_A": {"[001]": 3.99, "[1-50]": 0.0}, "highest_hop": 4, "migration_barrier_eV": {"r²SCAN": 0.28, "PBEsol": 0.17, "RPBE": 0.21}}, "lowest_route_along_[1-50]": {"hops_in_a_repeat": 6, "repeat_A": {"[001]": 0.0, "[1-50]": 10.18}, "highest_hop": 8, "migration_barrier_eV": {"r²SCAN": 0.74, "PBEsol": 0.55, "RPBE": 0.57}}}], "result": {"in the perfect crystal": {"carried_in_r²SCAN_by": "H as an interstitial", "activation_energy_eV": {"r²SCAN": 0.21, "PBEsol": 0.17, "RPBE": 0.18}}, "along [001]": {"carried_in_r²SCAN_by": "H as an interstitial", "activation_energy_eV": {"r²SCAN": 0.28, "PBEsol": 0.17, "RPBE": 0.21}}, "along [1-50]": {"carried_in_r²SCAN_by": "H as an interstitial", "activation_energy_eV": {"r²SCAN": 0.74, "PBEsol": 0.55, "RPBE": 0.57}}, "segregation_energy_eV_negative_if_bound": {"r²SCAN": -0.47, "PBEsol": -0.32, "RPBE": -0.34}, "easiest_top_over_the_lowest_state_in_the_perfect_crystal_eV": {"r²SCAN": -0.19, "PBEsol": -0.15, "RPBE": -0.13}, "easiest_direction_less_the_perfect_crystal_eV": {"r²SCAN": 0.07, "PBEsol": -0.01, "RPBE": 0.04}, "agreement": "In r²SCAN the activation energy is higher along the boundary. In PBEsol and RPBE the difference is within 0.05 eV of zero. They span 0.08 eV, or 114% of the largest.", "with_the_segregation_energy_counted": {"about": "That difference plus the segregation energy is the change in the activation energy of the flux of H, while it's dilute and in equilibrium with the perfect crystal. A strongly bound one soon fills its sites, and then gains less.", "easiest_direction_less_the_perfect_crystal_eV": {"r²SCAN": -0.4, "PBEsol": -0.32, "RPBE": -0.31}, "agreement": "The methods agree on the sign. In r²SCAN, PBEsol and RPBE that flux has a lower activation energy along the boundary. They span 0.09 eV, or 23% of the largest."}, "log10_rates": {"about": "The common logarithm of (kT/h) exp(−E/kT), per second, with that activation energy as E. The prefactor is assumed, and entropies and correlation are left out, so it may be off by a few powers of ten.", "at_100_C": {"easiest direction": {"r²SCAN": 9.1, "PBEsol": 10.6, "RPBE": 10.1, "spread": 1.5}, "perfect crystal": {"r²SCAN": 10.1, "PBEsol": 10.6, "RPBE": 10.5, "spread": 0.5}}, "at_400_C": {"easiest direction": {"r²SCAN": 11.1, "PBEsol": 11.9, "RPBE": 11.6, "spread": 0.8}, "perfect crystal": {"r²SCAN": 11.6, "PBEsol": 11.9, "RPBE": 11.8, "spread": 0.3}}}}, "structures": {"of": "H as an interstitial, at the boundary, relaxed in r²SCAN", "cell_A": [[11.984, 0.0, 0.0], [0.0, 10.1844, 0.0], [0.0, 0.0, 27.3918]], "boundary_at_z_A": 13.7, "symbols": "Al Al Al Al Al Al Al Al Al Al Al Al Al Al Al Al Al Al Al Al Al Al Al Al Al Al Al Al Al Al Al Al Al Al Al Al Al Al Al Al Al Al Al Al Al Al Al Al Al Al Al Al Al Al Al Al Al Al Al Al Al Al Al Al Al Al Al Al Al Al Al Al Al Al Al Al Al Al Al Al Al Al Al Al Al Al Al Al Al Al Al Al Al Al Al Al Al Al Al Al Al Al Al Al Al Al Al Al Al Al Al Al Al Al Al Al Al Al Al Al Al Al Al Al Al Al Al Al Al Al Al Al Al Al Al Al Al Al Al Al Al Al Al Al Al Al Al Al Al Al Al Al Al Al Al Al Al Al Al Al Al Al Al Al Al Al Al Al Al Al Al Al Al Al Al Al Al Al Al Al Al Al Al Al Al Al Al Al Al Al Al Al Al Al Al Al Al Al Al Al Al Al Al Al H", "lowest_form_A": [[1.0, 6.85, 0.13], [1.0, 0.68, 0.15], [3.0, 8.91, 0.15], [3.0, 4.81, 0.49], [1.0, 2.98, 1.49], [3.0, 0.99, 1.9], [3.0, 7.18, 25.4], [1.0, 9.13, 25.54], [3.0, 1.05, 25.82], [1.0, 3.08, 26.28], [4.99, 6.85, 0.13], [4.99, 0.68, 0.15], [6.99, 8.91, 0.15], [6.99, 4.81, 0.49], [4.99, 2.98, 1.49], [6.99, 0.99, 1.9], [6.99, 7.18, 25.4], [4.99, 9.13, 25.54], [6.99, 1.05, 25.82], [4.99, 3.08, 26.28], [8.99, 6.85, 0.13], [8.99, 0.68, 0.15], [10.98, 8.91, 0.15], [10.98, 4.81, 0.49], [8.99, 2.98, 1.49], [10.98, 0.99, 1.9], [10.98, 7.18, 25.4], [8.99, 9.13, 25.54], [10.98, 1.05, 25.82], [8.99, 3.08, 26.28], [1.0, 9.09, 2.15], [3.0, 7.16, 2.31], [1.0, 5.33, 2.74], [3.0, 3.38, 3.3], [1.0, 1.34, 3.77], [3.0, 9.53, 4.09], [1.0, 7.58, 4.41], [3.0, 5.68, 4.79], [1.0, 3.74, 5.23], [3.0, 1.76, 5.65], [1.0, 9.96, 6.03], [3.0, 7.99, 6.4], [1.0, 6.04, 6.79], [3.0, 4.1, 7.19], [1.0, 2.16, 7.59], [3.0, 0.19, 7.97], [1.0, 8.4, 8.34], [3.0, 6.42, 8.76], [1.0, 4.48, 9.2], [3.0, 2.57, 9.55], [1.0, 0.62, 9.9], [2.99, 8.8, 10.24], [0.98, 6.79, 10.68], [3.01, 4.83, 11.23], [1.01, 3.02, 11.68], [2.98, 1.06, 11.83], [0.98, 9.16, 12.09], [2.92, 7.14, 12.58], [2.98, 3.34, 13.82], [2.96, 9.52, 13.85], [0.98, 1.29, 13.85], [0.99, 5.38, 14.25], [2.94, 7.24, 15.23], [0.97, 9.22, 15.62], [2.99, 1.11, 15.85], [0.98, 3.03, 16.02], [2.96, 4.88, 16.49], [0.96, 6.84, 17.04], [2.97, 8.87, 17.5], [0.98, 0.67, 17.81], [2.98, 2.61, 18.13], [0.98, 4.52, 18.51], [2.97, 6.47, 18.96], [0.98, 8.45, 19.37], [2.99, 0.24, 19.75], [0.99, 2.21, 20.12], [2.99, 4.15, 20.51], [0.98, 6.09, 20.9], [2.99, 8.04, 21.31], [0.99, 10.01, 21.68], [2.99, 1.81, 22.06], [0.99, 3.78, 22.47], [2.99, 5.72, 22.91], [0.99, 7.63, 23.27], [2.99, 9.58, 23.62], [1.0, 1.4, 23.96], [2.99, 3.42, 24.42], [1.0, 5.36, 24.94], [4.99, 9.09, 2.15], [6.99, 7.16, 2.31], [4.99, 5.33, 2.74], [6.99, 3.38, 3.29], [4.99, 1.34, 3.77], [6.99, 9.53, 4.09], [5.0, 7.58, 4.42], [6.99, 5.68, 4.79], [4.99, 3.74, 5.23], [6.99, 1.76, 5.64], [4.99, 9.95, 6.03], [6.99, 7.99, 6.4], [5.0, 6.04, 6.8], [6.99, 4.11, 7.18], [4.99, 2.16, 7.59], [6.99, 0.19, 7.97], [4.99, 8.39, 8.35], [6.99, 6.41, 8.76], [5.0, 4.48, 9.18], [7.0, 2.56, 9.54], [4.99, 0.6, 9.9], [6.99, 8.8, 10.25], [4.99, 6.78, 10.73], [7.02, 4.82, 11.19], [5.0, 2.95, 11.6], [7.0, 1.06, 11.83], [4.97, 9.14, 12.12], [7.08, 7.13, 12.56], [7.04, 3.3, 13.83], [6.98, 9.5, 13.85], [4.98, 1.29, 13.83], [5.11, 5.19, 13.28], [6.93, 7.19, 15.17], [4.97, 9.2, 15.6], [6.97, 1.1, 15.84], [4.97, 3.08, 15.96], [6.98, 4.87, 16.46], [4.97, 6.82, 17.03], [6.97, 8.85, 17.47], [4.98, 0.68, 17.79], [6.98, 2.61, 18.13], [4.98, 4.52, 18.51], [6.97, 6.46, 18.94], [4.98, 8.44, 19.36], [6.97, 0.24, 19.74], [4.98, 2.21, 20.12], [6.98, 4.15, 20.51], [4.98, 6.09, 20.9], [6.98, 8.04, 21.3], [4.99, 10.01, 21.68], [6.98, 1.8, 22.06], [4.99, 3.78, 22.47], [6.99, 5.72, 22.91], [4.99, 7.63, 23.27], [6.99, 9.58, 23.62], [4.99, 1.4, 23.96], [6.99, 3.42, 24.42], [5.0, 5.36, 24.94], [8.99, 9.09, 2.14], [10.98, 7.16, 2.31], [8.99, 5.33, 2.74], [10.99, 3.38, 3.29], [8.99, 1.35, 3.77], [10.99, 9.53, 4.09], [8.99, 7.58, 4.41], [10.99, 5.68, 4.79], [8.99, 3.74, 5.22], [10.99, 1.76, 5.65], [8.99, 9.96, 6.03], [10.99, 7.99, 6.39], [8.99, 6.04, 6.79], [10.99, 4.1, 7.18], [8.99, 2.16, 7.59], [10.98, 0.19, 7.96], [8.98, 8.39, 8.34], [10.99, 6.42, 8.74], [9.0, 4.47, 9.18], [10.99, 2.56, 9.55], [8.99, 0.62, 9.9], [10.98, 8.8, 10.23], [9.0, 6.78, 10.69], [11.0, 4.83, 11.21], [9.0, 3.01, 11.68], [10.99, 1.07, 11.84], [8.99, 9.16, 12.11], [10.99, 7.11, 12.58], [10.98, 3.36, 13.81], [10.98, 9.51, 13.85], [8.99, 1.27, 13.85], [8.98, 5.38, 14.26], [10.97, 7.22, 15.19], [8.96, 9.2, 15.59], [10.97, 1.11, 15.85], [8.98, 3.03, 16.02], [10.97, 4.87, 16.45], [8.96, 6.82, 17.0], [10.96, 8.86, 17.48], [8.97, 0.66, 17.79], [10.97, 2.62, 18.13], [8.97, 4.52, 18.5], [10.96, 6.46, 18.95], [8.97, 8.44, 19.36], [10.97, 0.24, 19.74], [8.98, 2.21, 20.11], [10.97, 4.15, 20.51], [8.97, 6.09, 20.9], [10.97, 8.04, 21.3], [8.98, 10.01, 21.68], [10.98, 1.8, 22.06], [8.98, 3.78, 22.46], [10.98, 5.72, 22.91], [8.98, 7.63, 23.27], [10.98, 9.58, 23.62], [8.99, 1.4, 23.96], [10.98, 3.42, 24.41], [8.99, 5.36, 24.94], [4.07, 6.48, 13.92]], "top_of_the_easiest_route_A": [[1.0, 6.85, 0.13], [1.0, 0.68, 0.15], [3.0, 8.91, 0.15], [3.0, 4.81, 0.49], [1.0, 2.98, 1.49], [3.0, 0.99, 1.9], [3.0, 7.18, 25.4], [1.0, 9.13, 25.54], [3.0, 1.05, 25.82], [1.0, 3.08, 26.28], [4.99, 6.85, 0.13], [4.99, 0.68, 0.15], [6.99, 8.91, 0.15], [6.99, 4.81, 0.49], [4.99, 2.98, 1.49], [6.99, 0.99, 1.9], [6.99, 7.18, 25.4], [4.99, 9.13, 25.54], [6.99, 1.05, 25.82], [4.99, 3.08, 26.28], [8.99, 6.85, 0.13], [8.99, 0.68, 0.15], [10.98, 8.91, 0.15], [10.98, 4.81, 0.49], [8.99, 2.98, 1.49], [10.98, 0.99, 1.9], [10.98, 7.18, 25.4], [8.99, 9.13, 25.54], [10.98, 1.05, 25.82], [8.99, 3.08, 26.28], [1.0, 9.09, 2.15], [3.0, 7.16, 2.31], [0.99, 5.33, 2.74], [3.0, 3.39, 3.29], [1.0, 1.36, 3.77], [2.99, 9.54, 4.09], [1.0, 7.59, 4.42], [2.99, 5.69, 4.79], [1.0, 3.76, 5.23], [2.99, 1.78, 5.65], [0.99, 9.98, 6.03], [2.99, 8.01, 6.39], [0.99, 6.07, 6.8], [2.99, 4.13, 7.18], [0.99, 2.19, 7.6], [2.99, 0.22, 7.96], [0.99, 8.42, 8.34], [2.98, 6.44, 8.74], [0.99, 4.51, 9.19], [2.98, 2.6, 9.57], [0.99, 0.64, 9.9], [2.98, 8.84, 10.23], [1.0, 6.82, 10.7], [2.99, 4.86, 11.21], [0.98, 3.03, 11.68], [2.99, 1.11, 11.85], [0.99, 9.2, 12.11], [3.09, 7.18, 12.53], [2.96, 3.36, 13.86], [2.98, 9.51, 13.86], [0.99, 1.3, 13.86], [1.03, 5.41, 13.32], [2.9, 7.15, 15.14], [0.97, 9.18, 15.6], [2.99, 1.08, 15.86], [1.0, 3.0, 16.06], [2.98, 4.85, 16.47], [0.96, 6.8, 17.01], [2.98, 8.82, 17.45], [0.99, 0.64, 17.8], [2.99, 2.59, 18.14], [0.99, 4.5, 18.52], [2.98, 6.44, 18.94], [0.99, 8.42, 19.36], [2.98, 0.21, 19.74], [0.99, 2.18, 20.12], [2.99, 4.13, 20.51], [1.0, 6.08, 20.91], [2.99, 8.02, 21.3], [1.0, 9.99, 21.68], [2.99, 1.79, 22.06], [1.0, 3.76, 22.47], [2.99, 5.71, 22.91], [1.0, 7.62, 23.27], [3.0, 9.57, 23.62], [1.0, 1.38, 23.96], [2.99, 3.41, 24.41], [1.0, 5.36, 24.94], [4.99, 9.09, 2.14], [6.99, 7.16, 2.31], [4.99, 5.34, 2.74], [6.99, 3.39, 3.29], [4.99, 1.36, 3.77], [6.99, 9.54, 4.09], [4.99, 7.59, 4.42], [6.99, 5.69, 4.79], [4.99, 3.76, 5.22], [6.99, 1.78, 5.65], [4.99, 9.98, 6.03], [6.99, 8.01, 6.39], [4.99, 6.07, 6.79], [6.99, 4.13, 7.18], [4.99, 2.18, 7.59], [6.98, 0.22, 7.96], [4.98, 8.42, 8.34], [6.99, 6.44, 8.74], [4.99, 4.5, 9.18], [6.98, 2.6, 9.57], [4.98, 0.66, 9.91], [6.98, 8.84, 10.23], [4.98, 6.81, 10.65], [6.98, 4.86, 11.21], [4.98, 3.06, 11.71], [6.98, 1.11, 11.85], [4.98, 9.22, 12.1], [6.88, 7.18, 12.53], [7.0, 3.36, 13.86], [6.97, 9.52, 13.85], [4.98, 1.3, 13.86], [4.98, 5.37, 14.24], [7.05, 7.15, 15.14], [4.98, 9.16, 15.58], [6.97, 1.08, 15.86], [4.98, 3.02, 16.03], [6.98, 4.85, 16.48], [4.98, 6.8, 16.97], [6.98, 8.82, 17.45], [4.98, 0.63, 17.8], [6.97, 2.59, 18.14], [4.98, 4.51, 18.5], [6.98, 6.44, 18.94], [4.98, 8.42, 19.35], [6.98, 0.21, 19.74], [4.99, 2.19, 20.11], [6.98, 4.13, 20.51], [4.99, 6.08, 20.89], [6.98, 8.02, 21.3], [4.99, 9.99, 21.68], [6.98, 1.79, 22.06], [4.99, 3.77, 22.46], [6.99, 5.71, 22.91], [4.99, 7.62, 23.27], [6.99, 9.57, 23.62], [4.99, 1.38, 23.96], [6.99, 3.41, 24.41], [5.0, 5.36, 24.93], [8.99, 9.09, 2.15], [10.98, 7.16, 2.31], [8.99, 5.34, 2.74], [10.98, 3.39, 3.29], [8.98, 1.36, 3.77], [10.98, 9.54, 4.09], [8.98, 7.59, 4.42], [10.98, 5.69, 4.79], [8.98, 3.76, 5.23], [10.98, 1.78, 5.65], [8.98, 9.98, 6.03], [10.98, 8.01, 6.4], [8.98, 6.07, 6.8], [10.98, 4.13, 7.19], [8.98, 2.19, 7.6], [10.98, 0.22, 7.97], [8.98, 8.42, 8.34], [10.98, 6.44, 8.77], [8.97, 4.51, 9.2], [10.98, 2.6, 9.57], [8.98, 0.64, 9.9], [10.98, 8.84, 10.23], [8.96, 6.82, 10.7], [10.98, 4.87, 11.22], [8.98, 3.03, 11.68], [10.97, 1.09, 11.84], [8.96, 9.2, 12.11], [10.98, 7.23, 12.51], [10.98, 3.32, 13.84], [10.97, 9.53, 13.86], [8.97, 1.3, 13.86], [8.94, 5.41, 13.33], [10.96, 7.12, 15.13], [8.98, 9.18, 15.6], [10.97, 1.1, 15.87], [8.96, 3.0, 16.06], [10.97, 4.84, 16.53], [8.99, 6.8, 17.01], [10.97, 8.82, 17.46], [8.98, 0.64, 17.8], [10.97, 2.58, 18.16], [8.98, 4.5, 18.52], [10.97, 6.44, 18.97], [8.97, 8.42, 19.36], [10.98, 0.21, 19.74], [8.98, 2.18, 20.12], [10.98, 4.13, 20.52], [8.98, 6.08, 20.91], [10.98, 8.02, 21.31], [8.98, 9.99, 21.68], [10.98, 1.79, 22.06], [8.98, 3.76, 22.47], [10.98, 5.7, 22.92], [8.98, 7.62, 23.27], [10.98, 9.57, 23.62], [8.99, 1.39, 23.96], [10.98, 3.41, 24.42], [8.99, 5.36, 24.94], [10.97, 4.98, 14.6]]}, "run_times": ["search for forms and paths on the learned potential PET-MAD, 20 runs (108 to 205 atoms): 2 to 800 s each on 8 vCPUs (AMD EPYC, Intel Xeon).", "search for forms and paths on the learned potential PET-MAD (205 atoms): 16,887 s on 16 vCPUs (AMD EPYC).", "force constants on the learned potential PET-MAD, from which DFT's optimiser starts, 16 runs (204 to 205 atoms): 74 to 694 s each on 8 vCPUs (AMD EPYC, Intel Xeon).", "r²SCAN relaxations of forms, paths and saddles in the DFT code, 20 runs (204 to 205 atoms): 9 to 162 s each on one H100.", "r²SCAN single point, with a search for lower electronic states, in the DFT code, 22 runs (204 to 205 atoms): 25 to 34 s each on one H100.", "PBEsol stresses of the perfect crystal, for its lattice, in the DFT code (1 atoms): 4 s on 16 vCPUs (AMD EPYC).", "PBEsol single point, with a search for lower electronic states, in the DFT code, 6 runs (204 to 205 atoms): 19 to 23 s each on one H100.", "RPBE stresses of the perfect crystal, for its lattice, in the DFT code (1 atoms): 4 s on 16 vCPUs (AMD EPYC).", "RPBE single point, with a search for lower electronic states, in the DFT code, 6 runs (204 to 205 atoms): 20 to 24 s each on one H100.", "r²SCAN relaxations of forms, paths and saddles in the DFT code, 4 runs (108 to 109 atoms): 53 to 282 s each on 8 vCPUs (AMD EPYC).", "r²SCAN single point, with a search for lower electronic states, in the DFT code (108 atoms): 115 s on 16 vCPUs (AMD EPYC).", "PBEsol single point, with a search for lower electronic states, in the DFT code (108 atoms): 13 s on one H200.", "RPBE single point, with a search for lower electronic states, in the DFT code (108 atoms): 16 s on one H200.", "r²SCAN single point, with a search for lower electronic states, in the DFT code, 3 runs (108 to 109 atoms): 123 to 138 s each on 8 vCPUs (AMD EPYC).", "PBEsol single point, with a search for lower electronic states, in the DFT code, 3 runs (108 to 109 atoms): 55 to 62 s each on 8 vCPUs (AMD EPYC).", "RPBE single point, with a search for lower electronic states, in the DFT code, 3 runs (108 to 109 atoms): 65 to 79 s each on 8 vCPUs (AMD EPYC)."]}